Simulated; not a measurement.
{"formula": "KAu2UI8", "space_group": "P-1", "property": "orbital make-up of the electronic states", "method": {"name": "r²SCAN+rVV10, with Löwdin's projections of the states", "program": "our DFT code", "known_error": "In our tests on 61 crystals, our DFT code and VASP agreed within 0.05 eV on a centre and 1 point on a share nine times in ten, but another choice of orbitals often changes a share by 10 to 60% of itself, and typically moves a centre by 0.1 eV, or by 0.3 for an early metal's d and 0.7 for a metal's p."}, "notes": ["Our DFT code projects the states on free atoms' orbitals, made orthogonal by Löwdin's method, and our own script averages over energy, so counts and shares are approximate.", "A shell's centre is the mean energy of the middle 80% of its filled states, over all its element's atoms, and its marks are the means around their 10% and 90% points. Its count includes its share of the bonds, so a formally empty shell has one too.", "Energies are from the valence-band top, and states are counted down to −12 eV, or −17 for K 3p, U 6d and I 5p. A shell may have gaps between its marks, so its centre is a mean and needn't be a level. Weight in a distant band can pull a mark far out, and the centre too.", "In reality the 5f states of U are much changed by spin–orbit coupling and by correlation, which are left out, so their figures are only a rough guide.", "The shares of the highest filled and the lowest empty state are means over any states that are degenerate with them. Those within 0.3 eV can differ, since a flatter band nearby can outweigh that state.", "The rest of the states lies in shells that aren't named, such as most elements' outer s, or in no orbital, as between the atoms. Most metals' empty p shells aren't projected on, so their neighbours' counts and shares take in part of that weight.", "The d shell of U is wide enough to take in part of the neighbours' states, so its weight in the filled states can be too high.", "These states are calculated without spin–orbit coupling, which would split Au 5d and I 5p.", "The remaining notes are on the crystal's structure and ground state.", "A partly filled 5f shell has several states in r²SCAN, and a calculation can end in one that is up to 0.1 eV per atom above the lowest, with another gap and another ranking of the magnetic orders.", "The ground state's moments on uranium are the spins alone, without the orbital moments that spin–orbit coupling brings. The real moments on uranium, and their order, may be quite different, or they may vanish.", "r²SCAN puts the filled 5f levels of uranium too high and the empty ones too low, so the real gap may be much wider than r²SCAN's, as it was by 1.5 to 2 eV in our tests of three dioxides.", "r²SCAN+rVV10 can choose the wrong magnetic order, or give one to a crystal that really has none."], "caution": "The crystal's structure or ground state is in some doubt; see the notes after the results.", "structure": {"cell": {"a": 7.375, "b": 7.98, "c": 9.497, "alpha": 76.64, "beta": 89.55, "gamma": 64.11}, "sites": [["K", "1a", 0, 0, 0], ["Au", "2i", 0.0653, 0.5739, 0.7556], ["U", "1b", 0, 0, 0.5], ["I", "2i", 0.2175, 0.2452, 0.4633], ["I", "2i", 0.2879, 0.7529, 0.3347], ["I", "2i", 0.2682, 0.2588, 0.9614], ["I", "2i", 0.3047, 0.7718, 0.7574]], "relaxed_in": "r²SCAN+rVV10", "starting_structure": "a calculated one from the Alexandria database"}, "values": {"filled_shells": {"K 3p": {"electrons_per_atom": 6.0, "centre_eV": -13.4, "lower_mark_eV": -13.5, "upper_mark_eV": -13.1}, "Au 5d": {"electrons_per_atom": 9.7, "centre_eV": -3.04, "lower_mark_eV": -4.5, "upper_mark_eV": -1.2}, "U 6d": {"electrons_per_atom": 2.7, "centre_eV": null, "lower_mark_eV": null, "upper_mark_eV": -1.8}, "U 5f": {"electrons_per_atom": 2.9, "centre_eV": -1.31, "lower_mark_eV": -2.3, "upper_mark_eV": -0.6}, "I 5p": {"electrons_per_atom": 5.2, "centre_eV": -2.27, "lower_mark_eV": -4.2, "upper_mark_eV": -0.7}}, "shares_within_0.3_eV_of_the_valence_band_top_percent": {"I 5p": 76, "Au 5d": 14, "U 5f": 4, "U 6d": 1, "the rest": 5}, "shares_within_0.3_eV_of_the_conduction_band_bottom_percent": {"U 5f": 64, "I 5p": 31, "Au 5d": 3, "the rest": 2}, "shares_of_the_highest_filled_state_percent": {"I 5p": 78, "Au 5d": 15, "U 6d": 2, "the rest": 5}, "shares_of_the_lowest_empty_state_percent": {"U 5f": 59, "I 5p": 33, "Au 5d": 5, "the rest": 3}}, "ground_state": {"method": "r²SCAN+rVV10", "program": "our DFT code", "energy_above_hull_meV_per_atom": 58, "magnetic_order": "antiferromagnetic"}, "notes_on_the_results": {"notes": ["Part of U 6d lies far down, among the s bands, which pull its lower mark down to −12.7 eV, and can pull its centre too, which comes out at −4.16 eV, so neither is given as a value.", "The highest energy at which K 3p holds most of the states is −13.33 eV, with no empty range between that and the next filled states.", "The remaining notes are on the crystal's structure and ground state.", "The crystal's relaxation moved far from the starting structure.", "The ground state's band edges weren't searched for again with spin–orbit coupling, so its gap with that may be too wide."]}, "run_times": {"this_property": ["Our DFT code, r²SCAN+rVV10 single point with density of states (24 atoms, 48 k-points, 210-point k-mesh for the density of states, spin-polarised): 13 min on 32 vCPUs (Intel Xeon)."]}}